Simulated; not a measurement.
{"formula": "Sc3Zn2Ga", "space_group": "P-3m1", "property": "magnetic ground state among collinear orders", "method": {"name": "r²SCAN", "program": "dft", "known_error": "On metals with no moment on V to Ni or in an f shell in our tests, it told rightly whether a magnet has a net moment or is an antiferromagnet in 4 of 7, gave moments to 7 of 18 that have no magnetic order, and made weak magnets' moments several times too large. Its competing phases and elements may have used any of our builds. Put on one zero, their energies agreed within 0.13 meV per atom in nine of ten, but about one magnetic run in fifty ended in another state."}, "values": {"magnetic_order": "none", "kind_of_order_is_decided_in_this_method": true, "net_moment_μB_per_formula_unit": 0.0}, "structure": {"cell": {"a": 4.709, "c": 5.783}, "sites": [["Sc", "1a", 0, 0, 0], ["Sc", "2d", "1/3", "2/3", 0.3355], ["Zn", "2d", "1/3", "2/3", 0.8474], ["Ga", "1b", 0, 0, 0.5]], "relaxed_in": "r²SCAN", "starting_structure": "a calculated one from the Alexandria database"}, "ground_state": {"method": "r²SCAN", "program": "dft", "energy_above_hull_meV_per_atom": 0}, "notes_on_the_results": {"notes": ["No lower state came from starting with parallel or opposed spins."]}}